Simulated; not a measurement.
{"formula": "Ca2HgF6", "space_group": "Immm", "property": "orbital make-up of the electronic states", "method": {"name": "r²SCAN, with Löwdin's projections of the states", "program": "our DFT code", "known_error": "In our tests on 61 crystals, our DFT code and VASP agreed within 0.05 eV on a centre and 1 point on a share nine times in ten, but another choice of orbitals often changes a share by 10 to 60% of itself, and typically moves a centre by 0.1 eV, or by 0.3 for an early metal's d and 0.7 for a metal's p."}, "notes": ["Our DFT code projects the states on free atoms' orbitals, made orthogonal by Löwdin's method, and our own script averages over energy, so counts and shares are approximate.", "A shell's centre is the mean energy of the middle 80% of its filled states, over all its element's atoms, and its marks are the means around their 10% and 90% points. Its count includes its share of the bonds, so a formally empty shell has one too.", "What a shell has below the lowest energy that is counted, as in the 2s bands of N, O and F, is left out, so its count can be short.", "Energies are from the valence-band top, and states are counted down to −12 eV, or −17 for Hg 5d. A shell may have gaps between its marks, so its centre is a mean and needn't be a level. Weight in a distant band can pull a mark far out, and the centre too.", "The shares of the highest filled and the lowest empty state are means over any states that are degenerate with them. Those within 0.3 eV can differ, since a flatter band nearby can outweigh that state.", "The empty d shell of Ca is projected on for the shares, and not for the counts.", "The d shell of Ca is wide enough to take in part of the neighbours' states, so its weight in the filled states can be too high.", "These states are calculated without spin–orbit coupling, which would split Hg 5d.", "The remaining notes are on the crystal's structure and ground state.", "The gap of a halide in r²SCAN is typically 25 to 35% too narrow, by our tests.", "With spin–orbit coupling a gap in r²SCAN is usually too narrow, so it needn't be nearer the real one than the gap without."], "caution": "Some of these results are doubtful; see the notes after them.", "structure": {"cell": {"a": 3.866, "b": 5.486, "c": 11.645}, "sites": [["Ca", "4i", 0, 0, 0.3325], ["Hg", "2a", 0, 0, 0], ["F", "4h", 0, 0.243, 0.5], ["F", "8l", 0, 0.2531, 0.1691]], "relaxed_in": "r²SCAN", "starting_structure": "a calculated one from the Alexandria database"}, "values": {"filled_shells": {"Hg 5d": {"electrons_per_atom": 9.9, "centre_eV": -3.27, "lower_mark_eV": -4.3, "upper_mark_eV": -0.6}, "F 2p": {"electrons_per_atom": 5.8, "centre_eV": -1.9, "lower_mark_eV": -3.6, "upper_mark_eV": -0.6}}, "shares_within_0.3_eV_of_the_valence_band_top_percent": {"F 2p": 73, "Hg 5d": 26, "Ca 3d": 1, "the rest": 1}, "shares_within_0.3_eV_of_the_conduction_band_bottom_percent": {"F 2p": 16, "the rest": 83}, "shares_of_the_highest_filled_state_percent": {"F 2p": 69, "Hg 5d": 30}, "shares_of_the_lowest_empty_state_percent": {"F 2p": 14, "the rest": 86}}, "ground_state": {"method": "r²SCAN", "program": "our DFT code", "energy_above_hull_meV_per_atom": 1, "magnetic_order": "none"}, "notes_on_the_results": {"notes": ["The rest of the states lies in shells that aren't named, such as most elements' outer s, or in no orbital, as between the atoms. At the conduction-band bottom it is so large that the named shells are a poor description. Most metals' empty p shells aren't projected on, so their neighbours' counts and shares take in part of that weight."]}, "run_times": {"this_property": ["Our DFT code, r²SCAN single point with density of states, 2 runs (9 atoms, 7×7×7 k-mesh, 15×15×15 k-mesh for the density of states): 21 to 28 s each on 16 vCPUs (Intel Xeon).", "Of these, the runs added for the analysis of the shells (methods run: r²SCAN) used 5.6 vCPU-minutes.", "Of these, the runs added for the analysis of the band edges (methods run: r²SCAN) used 7.5 vCPU-minutes.", "A calculation may also rest on runs that weren't added for it."]}}